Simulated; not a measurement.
{"material": "ZrO2 with Al on 6.25% of the cation sites and compensating vacancies on 1.56% of the O sites, with the dopants in quasi-random arrangement 3, stress-free", "series": ["ZrO2 with 2 Al on cation sites and 1 anion vacancy, in a cell of 32 formula units, stress-free: the dopants' arrangement changes", "ZrO2 with 2 X on cation sites and 1 anion vacancy, in a cell of 32 formula units, with the dopants in quasi-random arrangement 3, stress-free: the element X changes", "ZrO2 with 2n Al on cation sites and n anion vacancies, in a cell of 32 formula units, with the dopants in quasi-random arrangement 3, stress-free: the number n changes"], "method": "Plane-wave PAW DFT in our DFT code, with static nuclei, in a neutral periodic cell of 32 formula units, Zr30Al2O63. Structures were searched with the learned potential PET-MAD, which also proposed the steps, and relaxed on r²SCAN+rVV10's forces at the k-point (¼, ¼, ¼). Values in r²SCAN, PBEsol and LDA are each relaxed again in that functional, on its own lattice, and HSE06's are single points on the r²SCAN+rVV10 structures. Energies, gaps and charges are taken on four k-points that include Γ, after a search for lower electronic states, which also tries spin in the main method, and in the others if the gap is narrow. A gap is between the last filled and the first empty level there, a defect's included. The smooth cutoff is centred at 570 eV, or 510 eV in HSE06. The cell's edges are free and its angles held, but for the monoclinic phase's own. The polar phase's long axis is a, its polar and spacer layers alternate along b, and its polar axis is c. Space groups are those of the pure oxides. Each phase was tested for a plateau by relaxing its atoms further, towards 0.001 eV/Å, and then its cell if they moved, and any fall of over 0.5 meV per formula unit was kept. The cations are in one fixed quasi-random arrangement. Coordinations are Hoppe's effective ones, with their weighted bond lengths. PET-MAD tried each compensating vacancy or guest anion on each site in turn, separately in each stress-free phase. The search for the tetragonal phase leans against forms in which Hf and Zr lose their eighth bond, and of two searches for a sevenfold phase, one that keeps it whole is preferred to one that half collapses. Two cells' levels are lined up by the mean electrostatic potential at their O atoms. There is no vibrational, surface or interface energy.", "known_errors": ["The checks against measurements give mean differences, for r²SCAN+rVV10 unless another method is named. Our marks were set beforehand. A value's is in brackets, and changes between compositions or stresses have to be within 50% of their size, with 80% going the right way.", "The polar phase's lattice constants, against measured ones of HfO2 with Ce, Y or Zr and of ZrO2: 0.6% off on 16 values (mark 1%). This met our marks.", "The HSE06 gap, against a film of Hf0.5Zr0.5O2: 6% too high on 1 value (mark 10%). This met our marks.", "The tetragonal phase's energy over the monoclinic's at 0 K, against the heats of that change in hot HfO2 and ZrO2: 28% too high on 2 values (mark 30%); the change is 98% off. This missed our marks.", "Whether the dopants with which one lab found a high remanent polarisation (Y, La, Sr, Ba, Nd, Sm and Er) favour polar over monoclinic HfO2, at 6.25%, more than those with a low one (Al, Ga, In, Mg, Co and Ni): 42 of 42 pairs go the right way. This met our marks. The order within either group wasn't tested.", "Which way HfO2's phases move with more Y, Sr, Ba, Mg or Ce, against experiment: 5 of 6 go the right way. This met our marks. The wrong one is Mg's.", "Other dopants weren't checked, nor the effects of vacancies or strain.", "VASP's r²SCAN+rVV10 differs by 6% on 23 energies (of 36 meV per formula unit on average).", "In undoped crystals, on 33 energies (of 47 meV per formula unit on average), the differences from the RPA are 6% for r²SCAN+rVV10, 33% for r²SCAN, 13% for PBEsol, 35% for LDA and 50% for HSE06.", "A doped cell's stress-free phases are searched twice, the second time harder. So a lower form may remain.", "Another quasi-random arrangement of the dopants changed 84 energies between phases by 24% on average, and 28 meV per formula unit at most."], "energy_over_the_polar_phase_meV_per_formula_unit": {"monoclinic (P2₁/c)": {"r²SCAN+rVV10": -32.5, "r²SCAN": -46.4, "PBEsol": -49.5, "LDA": -37.1, "HSE06": -58.7, "methods_agree_on_the_sign": "yes"}, "antipolar orthorhombic (Pbca)": {"r²SCAN+rVV10": -1.4, "r²SCAN": 4.9, "PBEsol": 2.0, "LDA": -0.8, "HSE06": 9.3, "methods_agree_on_the_sign": "too close to tell"}, "tetragonal (P4₂/nmc)": {"r²SCAN+rVV10": -10.0, "r²SCAN": -5.9, "PBEsol": -5.8, "LDA": -20.8, "HSE06": -3.3, "methods_agree_on_the_sign": "yes"}}, "lowest_of_these": {"r²SCAN+rVV10": "monoclinic", "r²SCAN": "monoclinic", "PBEsol": "monoclinic", "LDA": "monoclinic", "HSE06": "monoclinic"}, "changes": {"from": "ZrO2 with Al on 6.25% of the cation sites and compensating vacancies on 1.56% of the O sites, stress-free", "the polar phase's own energy, in meV per formula unit": {"r²SCAN+rVV10": 8.1, "r²SCAN": 7.6, "PBEsol": 5.8, "LDA": 6.8, "HSE06": 7.0, "methods_agree_on_the_sign": "yes"}, "the monoclinic (P2₁/c) phase's energy over the polar phase's, in meV per formula unit": {"r²SCAN+rVV10": -5.5, "r²SCAN": -3.1, "PBEsol": -4.2, "LDA": -6.4, "HSE06": -0.5, "methods_agree_on_the_sign": "too close to tell"}, "the antipolar orthorhombic (Pbca) phase's energy over the polar phase's, in meV per formula unit": {"r²SCAN+rVV10": -9.8, "r²SCAN": -8.1, "PBEsol": -5.9, "LDA": -6.8, "HSE06": -6.4, "methods_agree_on_the_sign": "yes"}, "the tetragonal (P4₂/nmc) phase's energy over the polar phase's, in meV per formula unit": {"r²SCAN+rVV10": -8.1, "r²SCAN": -7.6, "PBEsol": -5.8, "LDA": -6.8, "HSE06": -7.1, "methods_agree_on_the_sign": "yes"}, "the polar phase's gap, in eV": {"r²SCAN+rVV10": 0.03, "r²SCAN": 0.06, "PBEsol": 0.04, "LDA": 0.02, "HSE06": 0.04, "methods_agree_on_the_sign": "too close to tell"}, "the polar phase's last filled and first empty levels, in eV": {"HSE06": [-0.01, 0.03]}}, "phases": {"polar orthorhombic (Pca2₁)": {"search": "PET-MAD relaxed 91 starts, of which 89 kept this phase, and r²SCAN+rVV10 refined 13.", "r²SCAN+rVV10": {"a_b_c_A": [5.263, 5.037, 5.076], "volume_per_cation_site_A3": 33.64, "by_element": {"Al": {"coordination": 5.2, "bond_A": 1.927, "bader_charge_e": 2.59}, "Zr": {"coordination": 6.5, "bond_A": 2.137, "bader_charge_e": 2.69}, "O": {"coordination": 3.3, "bond_A": 2.12, "bader_charge_e": -1.36}}, "mean_anion_shifts_from_fluorite_A": {"tetragonal_along_a": 0.357, "polar_along_c": 0.232, "antipolar_along_c": 0.247}, "rms_shift_from_the_pure_phase_A": 0.15}, "r²SCAN": {"a_b_c_A": [5.283, 5.048, 5.089]}, "PBEsol": {"a_b_c_A": [5.246, 5.027, 5.064]}, "LDA": {"a_b_c_A": [5.196, 4.993, 5.025]}, "gap_eV": {"r²SCAN+rVV10": 4.07, "r²SCAN": 4.12, "PBEsol": 3.63, "LDA": 3.62, "HSE06": 5.2}, "lowest_sites_found": [{"what": "anion vacancy", "bonded_sites": ["Al", "Zr", "Zr"], "nearest_dopant_A": 2.1}]}, "monoclinic (P2₁/c)": {"search": "PET-MAD relaxed 91 starts, of which 91 kept this phase, and r²SCAN+rVV10 refined 7.", "r²SCAN+rVV10": {"a_b_c_A": [5.288, 5.125, 5.188], "angles_deg": [90.0, 90.0, 99.4], "volume_per_cation_site_A3": 34.68, "by_element": {"Al": {"coordination": 5.3, "bond_A": 1.936, "bader_charge_e": 2.59}, "Zr": {"coordination": 6.6, "bond_A": 2.135, "bader_charge_e": 2.68}, "O": {"coordination": 3.3, "bond_A": 2.122, "bader_charge_e": -1.36}}}, "r²SCAN": {"a_b_c_A": [5.312, 5.143, 5.191], "angles_deg": [90.0, 90.0, 99.5]}, "PBEsol": {"a_b_c_A": [5.284, 5.119, 5.175], "angles_deg": [90.0, 90.0, 99.7]}, "LDA": {"a_b_c_A": [5.232, 5.077, 5.144], "angles_deg": [90.0, 90.0, 99.6]}, "gap_eV": {"r²SCAN+rVV10": 4.02, "r²SCAN": 4.04, "PBEsol": 3.56, "LDA": 3.55, "HSE06": 5.12}, "last_filled_and_first_empty_levels'_shifts_from_the_polar_phase_eV": {"HSE06": [0.03, -0.05]}, "lowest_sites_found": [{"what": "anion vacancy", "bonded_sites": ["Al", "Zr", "Zr"], "nearest_dopant_A": 2.0}]}, "antipolar orthorhombic (Pbca)": {"search": "PET-MAD relaxed 91 starts, of which 91 kept this phase, and r²SCAN+rVV10 refined 18.", "r²SCAN+rVV10": {"a_b_c_A": [5.232, 5.019, 5.059], "volume_per_cation_site_A3": 33.21, "by_element": {"Al": {"coordination": 5.3, "bond_A": 1.941, "bader_charge_e": 2.59}, "Zr": {"coordination": 6.7, "bond_A": 2.142, "bader_charge_e": 2.69}, "O": {"coordination": 3.4, "bond_A": 2.126, "bader_charge_e": -1.36}}}, "r²SCAN": {"a_b_c_A": [5.243, 5.032, 5.074]}, "PBEsol": {"a_b_c_A": [5.22, 5.01, 5.048]}, "LDA": {"a_b_c_A": [5.177, 4.976, 5.007]}, "gap_eV": {"r²SCAN+rVV10": 4.05, "r²SCAN": 4.08, "PBEsol": 3.6, "LDA": 3.62, "HSE06": 5.15}, "last_filled_and_first_empty_levels'_shifts_from_the_polar_phase_eV": {"HSE06": [-0.06, -0.1]}, "lowest_sites_found": [{"what": "anion vacancy", "bonded_sites": ["Al", "Zr", "Zr", "Zr"], "nearest_dopant_A": 2.2}]}, "tetragonal (P4₂/nmc)": {"search": "PET-MAD relaxed 91 starts, of which 91 kept this phase, and r²SCAN+rVV10 refined 18.", "r²SCAN+rVV10": {"a_b_c_A": [5.192, 5.064, 5.065], "volume_per_cation_site_A3": 33.29, "by_element": {"Al": {"coordination": 4.0, "bond_A": 1.825, "bader_charge_e": 2.58}, "Zr": {"coordination": 6.5, "bond_A": 2.144, "bader_charge_e": 2.69}, "O": {"coordination": 3.1, "bond_A": 2.115, "bader_charge_e": -1.36}}, "rms_shift_from_the_pure_phase_A": 0.17, "share_of_Hf_and_Zr_with_eight_bonds_of_those_that_vacancies_allow": 0.95}, "r²SCAN": {"a_b_c_A": [5.219, 5.076, 5.077]}, "PBEsol": {"a_b_c_A": [5.17, 5.053, 5.053]}, "LDA": {"a_b_c_A": [5.096, 5.018, 5.014]}, "gap_eV": {"r²SCAN+rVV10": 4.29, "r²SCAN": 4.3, "PBEsol": 3.86, "LDA": 3.92, "HSE06": 5.42}, "last_filled_and_first_empty_levels'_shifts_from_the_polar_phase_eV": {"HSE06": [-0.11, 0.12]}, "lowest_sites_found": [{"what": "anion vacancy", "bonded_sites": ["Al", "Zr", "Zr", "Zr"], "nearest_dopant_A": 2.4}]}, "non-polar orthorhombic (Pbcn)": {"search": "PET-MAD relaxed 163 starts, of which 30 kept this phase, and r²SCAN+rVV10 refined 7.", "not_found": "In r²SCAN+rVV10 it relaxed to a structure nearer to the tetragonal phase. It ended 0.18 Å rms from the pure tetragonal phase, with 0 atoms over 0.7 Å from its sites, and 8% of the way to the polar phase. That end lies at +0.1 meV per formula unit from the polar phase."}}, "r²SCAN+rVV10_structure_of_the_polar_phase": {"cell_A": [[10.526, 0.0, 0.0], [0.0, 10.073, 0.0], [0.0, 0.0, 10.152]], "fractional_positions": {"Al": "0.0062 0.0069 0.0095; 0.2845 0.2546 0.5127", "Zr": "0.0113 0.0087 0.4938; 0.9814 0.2347 0.2405; 0.9844 0.2376 0.7531; 0.0177 0.5075 0.0015; 0.0134 0.4969 0.5058; 0.9939 0.7429 0.2481; 0.9855 0.7497 0.7502; 0.2317 0.0124 0.2468; 0.2364 0.0239 0.7272; 0.2619 0.2388 0.9995; 0.2334 0.4904 0.2670; 0.2362 0.5086 0.7497; 0.2690 0.7280 0.0182; 0.2610 0.7412 0.4985; 0.5109 0.0084 0.9965; 0.5108 0.0094 0.4987; 0.4797 0.2414 0.2524; 0.4860 0.2472 0.7492; 0.5188 0.5076 0.9984; 0.5138 0.5090 0.5004; 0.4873 0.7424 0.2521; 0.4816 0.7452 0.7507; 0.7324 0.0061 0.2455; 0.7349 0.0088 0.7479; 0.7608 0.2410 0.9972; 0.7643 0.2425 0.4977; 0.7367 0.5066 0.2490; 0.7376 0.5134 0.7473; 0.7706 0.7478 0.0000; 0.7660 0.7406 0.4950", "O": "0.1298 0.1400 0.1150; 0.0953 0.1205 0.3558; 0.1452 0.1555 0.6064; 0.1032 0.0978 0.8734; 0.0671 0.4019 0.1767; 0.1832 0.3870 0.4360; 0.0656 0.4111 0.6876; 0.1808 0.4037 0.9233; 0.1415 0.6289 0.1374; 0.1113 0.6301 0.3822; 0.1362 0.6442 0.6308; 0.1193 0.6581 0.8856; 0.0842 0.8917 0.1281; 0.1719 0.8929 0.4069; 0.0757 0.9097 0.6688; 0.3828 0.1036 0.1243; 0.3481 0.1182 0.3787; 0.3867 0.1200 0.6190; 0.3564 0.1091 0.8699; 0.3164 0.3383 0.1722; 0.4273 0.3436 0.4296; 0.3194 0.3475 0.6719; 0.4327 0.3412 0.9278; 0.3893 0.6064 0.1270; 0.3633 0.6066 0.3778; 0.3857 0.6118 0.6278; 0.3669 0.6046 0.8795; 0.3222 0.8409 0.1797; 0.4285 0.8446 0.4246; 0.3178 0.8513 0.6685; 0.4045 0.8521 0.9217; 0.6320 0.1420 0.1240; 0.6078 0.1407 0.3742; 0.6367 0.1451 0.6250; 0.6069 0.1425 0.8752; 0.5653 0.4083 0.1788; 0.6798 0.4079 0.4269; 0.5702 0.4125 0.6783; 0.6846 0.4109 0.9242; 0.6414 0.6424 0.1239; 0.6145 0.6412 0.3750; 0.6355 0.6473 0.6245; 0.6145 0.6480 0.8749; 0.5690 0.9039 0.1691; 0.6773 0.9052 0.4224; 0.5640 0.9115 0.6772; 0.6748 0.9061 0.9238; 0.8872 0.0954 0.1115; 0.8545 0.1067 0.3703; 0.8884 0.1084 0.6213; 0.8504 0.1214 0.8645; 0.8141 0.3372 0.1755; 0.9306 0.3383 0.4222; 0.8222 0.3462 0.6732; 0.9353 0.3406 0.9300; 0.8922 0.6088 0.1251; 0.8648 0.6053 0.3736; 0.8862 0.6100 0.6250; 0.8685 0.6142 0.8756; 0.8243 0.8411 0.1771; 0.9301 0.8430 0.4184; 0.8206 0.8457 0.6701; 0.9347 0.8653 0.9187"}}, "run_times": ["one phase's search with PET-MAD, and its r²SCAN+rVV10 relaxations in our DFT code, 3 runs (95 atoms): 609 to 1,072 s each on 4 vCPUs (AMD EPYC).", "one phase's search with PET-MAD, and its r²SCAN+rVV10 relaxations in our DFT code, 5 runs (95 atoms): 957 to 1,800 s each on 8 vCPUs (AMD EPYC, Intel Xeon).", "tighter r²SCAN+rVV10 relaxations of the phases in our DFT code, 4 runs (95 atoms): 38 to 123 s each on 8 vCPUs (AMD EPYC, Intel Xeon).", "one phase's search with PET-MAD, and its r²SCAN+rVV10 relaxations in our DFT code, 2 runs (95 atoms): 248 to 790 s each on 16 vCPUs (AMD EPYC).", "r²SCAN+rVV10 single points in our DFT code, with a search for lower electronic states and Bader charges (95 atoms): 3,709 s on 8 vCPUs (Intel Xeon).", "the phases, bands and saddle relaxed again in r²SCAN, in our DFT code, with steps from PET-MAD (95 atoms): 1,720 s on 8 vCPUs (AMD EPYC).", "tighter r²SCAN relaxations of the phases in our DFT code (95 atoms): 187 s on 8 vCPUs (Intel Xeon).", "r²SCAN single points in our DFT code, with a search for lower electronic states (95 atoms): 633 s on 8 vCPUs (Intel Xeon).", "the phases, bands and saddle relaxed again in PBEsol, in our DFT code, with steps from PET-MAD (95 atoms): 1,855 s on 8 vCPUs (Intel Xeon).", "tighter PBEsol relaxations of the phases in our DFT code (95 atoms): 87 s on 8 vCPUs (AMD EPYC).", "PBEsol single points in our DFT code, with a search for lower electronic states (95 atoms): 117 s on 8 vCPUs (AMD EPYC).", "the phases, bands and saddle relaxed again in LDA, in our DFT code, with steps from PET-MAD (95 atoms): 851 s on 8 vCPUs (Intel Xeon).", "tighter LDA relaxations of the phases in our DFT code (95 atoms): 277 s on 8 vCPUs (Intel Xeon).", "LDA single points in our DFT code, with a search for lower electronic states (95 atoms): 292 s on 8 vCPUs (Intel Xeon).", "HSE06 single points in our DFT code, with a search for lower electronic states (95 atoms): 1,203 s on 16 vCPUs (AMD EPYC)."]}